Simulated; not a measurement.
{"formula": "Si3P4", "space_group": "P-43m", "property": "surface energy and band edges", "of": {"face": "(1 1 0)", "termination": "half a plane of SiP2, with P at 1.63 Å beneath it as cut"}, "method": {"name": "r²SCAN on a slab, with HSE06 for the band edges that are marked so", "program": "dft", "known_error": "In our tests on ten faces, ionisation energies were on average 0.4 eV off in HSE06 and 0.8 in r²SCAN, and up to 1.1 and 1.7 too low (MgO), and seven faces' affinities 0.3 and 0.4 eV off on average, and up to 0.9 and 1.2; the surface energy is untested."}, "notes": ["The band edges are the crystal's own, and leave out the face's states in the gap.", "The cut leaves half of one plane on each side, and a face that ends in a whole plane can have very different values.", "The cut breaks 10.9 Si–P (2.27 Å) bonds per nm², for the two new faces together.", "The slab is bare and stoichiometric. A learned potential (PET-OMat) chose its cut and starting positions, from which r²SCAN relaxed it, with its middle held. A reconstruction may have been missed."], "caution": "Some of these results are doubtful; see the notes after them.", "values": {"surface_energy_J_per_m2": 0.99, "ionisation_energy_eV": 5.57, "electron_affinity_eV": 4.96, "ionisation_energy_hse06_eV": 5.83, "electron_affinity_hse06_eV": 4.82, "gap_at_face_eV": 0.41, "filled_surface_states_above_valence_top_eV": 0.2, "tensile_surface_stress_averaged_over_directions_N_per_m": 1.9, "outer_atoms_move_out_from_slab_middle_A": {"Si": -1.53, "P": {"least": -0.42, "greatest": -0.1}}}, "structure": {"cell": {"a": 5.083}, "sites": [["Si", "3c", 0, 0.5, 0.5], ["P", "4e", 0.2274, 0.2274, 0.2274]], "relaxed_in": "r²SCAN", "starting_structure": "a calculated one from the Alexandria database", "slab": {"atoms": 84, "thickness_A": 21.6, "surface_cell": {"a": 8.8, "b": 8.8, "gamma": 70.5}}}, "ground_state": {"method": "r²SCAN", "program": "dft", "energy_above_hull_meV_per_atom": 31, "magnetic_order": "none"}, "notes_on_the_results": {"notes": ["Relaxing forms new P–P bonds of 2.25 Å.", "It moves Si atoms by up to 1.6 Å, so the values are of a face that has rearranged, and may no longer end as it was cut.", "Another cut of this face gives 1.07 J/m², as the mean of its two sides.", "The remaining notes are on the crystal's structure and ground state.", "At its size, the gap in r²SCAN is typically 20 to 40% too narrow, by our tests, and can be under half the real one."]}, "run_times": {"this_property": ["The learned potential PET-OMat, first guess at the structure, which DFT may not use (7 atoms): 14 s on 4 vCPUs (AMD EPYC).", "The learned potential PET-OMat, screening and relaxations of candidate slabs, 3 runs (at most 128 atoms): from 51 s (1 face) to 7.3 min (9 faces) on 16 vCPUs (Intel Xeon), summing to 9.3 min.", "r²SCAN single point, 17 runs: from 9 s (28 atoms, 36 k-points, cell with vacuum) to 2.4 min (84 atoms, 40 k-points, cell with vacuum) on 16 vCPUs (AMD EPYC), summing to 11 min.", "r²SCAN single point, 8 runs: from 6 s (7 atoms, 192 k-points) to 29 s (7 atoms, 1,672 k-points) on 4 vCPUs (AMD EPYC), summing to 2.1 min.", "r²SCAN single point, 6 runs: from 5 s (14 atoms, 112 k-points) to 48 s (7 atoms, 1,472 k-points) on 4 vCPUs, summing to 2.3 min.", "r²SCAN single point, 2 runs (cell with vacuum): 34 s (56 atoms, 16 k-points) and 81 s (28 atoms, 64 k-points) on 16 vCPUs.", "r²SCAN relaxation in a fixed cell, 4 runs (cell with vacuum): from 22 s (21 atoms, 25 k-points, 6 steps) to 2.2 min (56 atoms, 9 k-points, 9 steps) on 4 vCPUs, summing to 5.9 min.", "r²SCAN relaxation in a fixed cell (28 atoms, 36 k-points, cell with vacuum, 6 steps): 31 s on 16 vCPUs (AMD EPYC).", "r²SCAN relaxation in a fixed cell, 7 runs (cell with vacuum): from 16 s (28 atoms, 25 k-points, 6 steps) to 89 s (42 atoms, 36 k-points, 8 steps) on 16 vCPUs (AMD EPYC), summing to 5.1 min.", "r²SCAN single point with band energies, 3 runs (cell with vacuum): from 18 s (28 atoms, 36 k-points, bands at 24 k-points) to 99 s (84 atoms, 16 k-points, bands at 20 k-points) on 16 vCPUs (AMD EPYC), summing to 2.7 min.", "r²SCAN single point with band energies, 2 runs (7 atoms, bands at 1 k-point): 5 s (108 k-points) and 5 s (128 k-points) on 4 vCPUs (AMD EPYC).", "HSE06 single point with band energies (7 atoms, 108 k-points, bands at 2 k-points): 7 s on 16 vCPUs (AMD EPYC).", "HSE06 single point, 5 runs (cell with vacuum): from 26 s (21 atoms, 16 k-points) to 72 s (42 atoms, 9 k-points) on 16 vCPUs (AMD EPYC), summing to 4.4 min.", "Together these used 10 vCPU-hours.", "These runs were for 6 cuts of its faces together."]}}